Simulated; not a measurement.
{"formula": "C6H12N2O4", "space_group": "P2_1", "property": "relaxed structure and formation energy", "method": {"name": "r²SCAN+rVV10", "program": "dft", "known_error": "On molecular and organic crystals with hydrogen in our tests, none with a Hubbard U, it put 14 formation energies 0.1 eV per atom below their measured enthalpies, and made volumes 5% too small, on average. Its competing phases and elements may have used any of our builds. Put on one zero, their energies agreed within 0.13 meV per atom in nine of ten, but about one magnetic run in fifty ended in another state."}, "notes": ["The hull is built from a list of measured and predicted phases of these elements, in the same method. Most of those were relaxed by a learned potential and then loosely by DFT, which in a few left the potential's cell as it was.", "The formation energy leaves out zero-point energy, which matters with so much hydrogen, and in our tests those of compounds rich in N–H bonds lay 0.06 to 0.19 eV per atom below their measured enthalpies.", "The cohesive energy is relative to free atoms, and not to free molecules.", "An organic compound can lie far above the hull and still keep, since its bonds change only over high barriers.", "The groups are judged by their atoms' distances, and leave out bonds to metals.", "A label such as C1 counts that element's sites, in the structure's order.", "The formation energy is relative to graphite, H₂ molecules, O₂ molecules and N₂ molecules.", "In a crystal of molecules, the gap in r²SCAN+rVV10 was typically 35 to 45% narrower than by G₀W₀ in our tests."], "values": {"formation_energy_eV_per_atom": -0.51, "energy_above_hull_meV_per_atom": 123, "cohesive_energy_eV_per_atom": 4.48, "band_gap_eV": 5.03, "gap_is_direct": false, "least_direct_gap_eV": 5.06, "density_g_per_cm3": 1.5, "volume_Å3_per_atom": 8.13, "magnetic_order": "none", "covalent_groups_of_non_metals_per_formula_unit": {"C6H12N2O4": 1}, "dimensions_of_bonding": 0, "is_polar": true, "nearest_neighbours_Å": {"H–O": 1.0, "H–N": 1.02, "C–H": 1.09, "C–O": 1.24}, "neighbours": {"C1": "3 H at 1.09 Å and 1 C at 1.52 Å", "C2 and C4": "1 H at 1.09 Å, 1 N at 1.44 to 1.47 Å and 2 C at 1.52 to 1.54 Å", "C3": "2 H at 1.09 and 1.10 Å (109° apart), 1 O at 1.41 Å and 1 C at 1.53 Å (O–C–C 111°)", "C5": "2 O at 1.24 and 1.27 Å (125° apart) and 1 C at 1.54 Å", "C6": "1 O at 1.24 Å, 1 N at 1.33 Å (O–C–N 125°) and 1 C at 1.52 Å", "H1, H3, H4, H5, H6, H9 and H12": "1 C at 1.09 to 1.10 Å", "H2 and H7": "1 N at 1.02 to 1.04 Å, facing 1 O at 1.78 to 1.90 Å (N–H···O 165 to 168°)", "H8": "1 O at 1.00 Å, facing 1 O at 1.60 Å (O–H···O 175°)", "H10 and H11": "1 N at 1.05 to 1.06 Å, facing 1 O at 1.66 to 1.68 Å (N–H···O 159 to 170°)", "O1": "1 H at 1.00 Å and 1 C at 1.41 Å", "O2, O3 and O4": "1 C at 1.24 to 1.27 Å", "N1": "1 H at 1.02 Å and 2 C at 1.33 and 1.44 Å (C–N–C 122°)", "N2": "3 H (1 at 1.04, 1 at 1.05 and 1 at 1.06 Å) and 1 C at 1.47 Å"}, "lowest_mixture_of_other_formulas": [{"formula": "(NH4)2CO3·H2O", "space_group": "Pnma", "share_of_atoms": 0.354, "formation_energy_eV_per_atom": -0.855, "structure_is_from": "OQMD"}, {"formula": "NH3·H2O", "space_group": "Pbca", "share_of_atoms": 0.292, "formation_energy_eV_per_atom": -0.675}, {"formula": "C", "share_of_atoms": 0.229}, {"formula": "H2O", "space_group": "R-3", "share_of_atoms": 0.125, "formation_energy_eV_per_atom": -1.067, "structure_is_from": "the Materials Project"}], "energy_above_that_mixture_meV_per_atom": 123}, "measured": ["Measured at 153 K: a = 4.849 Å, b = 14.829 Å, c = 6.023 Å and β = 110.53° (Acta Crystallographica C, 2000; COD 2010804). The relaxed volume is 3.8% smaller. In the measured cell, the relaxed fractional coordinates put every atom but H within 0.10 Å of its measured place, and every H within 0.30 Å. A measured place of H is often rough, above all where it was found with X-rays, which hardly see H and put it too near the atom that it is bonded to.", "Measured: volume 8.45 Å³/atom (153 K, diffraction)."], "structure": {"cell": {"a": 4.778, "b": 14.662, "c": 5.911, "beta": 109.58}, "sites": [["C", "2a", 0.0273, 0, 0.2297], ["C", "2a", 0.2604, 0.467, 0.9559], ["C", "2a", 0.3069, 0.2882, 0.5539], ["C", "2a", 0.3383, 0.2516, 0.3206], ["C", "2a", 0.3944, 0.5417, 0.1436], ["C", "2a", 0.4257, 0.3272, 0.1809], ["H", "2a", 0.014, 0.5562, 0.6651], ["H", "2a", 0.0052, 0.3756, 0.0886], ["H", "2a", 0.1327, 0.9457, 0.3553], ["H", "2a", 0.1826, 0.0233, 0.1419], ["H", "2a", 0.1244, 0.223, 0.2111], ["H", "2a", 0.1845, 0.3523, 0.5146], ["H", "2a", 0.2248, 0.7046, 0.5362], ["H", "2a", 0.2895, 0.1808, 0.7521], ["H", "2a", 0.4227, 0.4518, 0.8675], ["H", "2a", 0.4333, 0.6492, 0.7878], ["H", "2a", 0.4691, 0.6257, 0.5188], ["H", "2a", 0.4713, 0.8015, 0.3157], ["O", "2a", 0.1486, 0.2265, 0.6487], ["O", "2a", 0.3161, 0.8338, 0.819], ["O", "2a", 0.4049, 0.5299, 0.3543], ["O", "2a", 0.4832, 0.613, 0.0646], ["N", "2a", 0.2064, 0.3842, 0.0672], ["N", "2a", 0.4354, 0.6789, 0.627]], "relaxed_in": "r²SCAN+rVV10", "before_relaxation": {"source": "a measured one from the Crystallography Open Database", "space_group": "P2_1", "cell": {"a": 4.849, "b": 14.829, "c": 6.023, "beta": 110.53}, "sites": [["C", "2a", 0.0251, 0, 0.2284], ["C", "2a", 0.2625, 0.4707, 0.962], ["C", "2a", 0.3246, 0.2913, 0.5544], ["C", "2a", 0.3502, 0.256, 0.3227], ["C", "2a", 0.3886, 0.5467, 0.1415], ["C", "2a", 0.4337, 0.3316, 0.1857], ["H", "2a", 0.0099, 0.5497, 0.69], ["H", "2a", 0.058, 0.3777, 0.0739], ["H", "2a", 0.1, 0.9527, 0.334], ["H", "2a", 0.161, 0.0156, 0.1574], ["H", "2a", 0.172, 0.2325, 0.23], ["H", "2a", 0.22, 0.3526, 0.5241], ["H", "2a", 0.249, 0.707, 0.55], ["H", "2a", 0.264, 0.1945, 0.721], ["H", "2a", 0.4, 0.4579, 0.887], ["H", "2a", 0.425, 0.6602, 0.761], ["H", "2a", 0.463, 0.6419, 0.539], ["H", "2a", 0.469, 0.8005, 0.322], ["O", "2a", 0.1652, 0.23, 0.6443], ["O", "2a", 0.3135, 0.8381, 0.818], ["O", "2a", 0.3982, 0.5374, 0.3491], ["O", "2a", 0.4742, 0.6165, 0.0599], ["N", "2a", 0.2153, 0.3887, 0.0765], ["N", "2a", 0.4237, 0.6839, 0.6268]]}}, "notes_on_the_results": {"notes": ["DFT reaches this structure both by itself and after a learned potential has taken the relaxation's first steps. No distortion of lower symmetry was looked for, except any that an order of spins or orbitals brings, so the crystal may be unstable against one.", "The strongest bonds, judged by their lengths, form separate C₆H₁₂O₄N₂ groups, and the shortest contact between those is H–O at 1.60 Å. Between atoms other than H it is O–O at 2.60 Å.", "Another structure of this formula, a measured one (COD 1520166) in space group P-1, made of separate C₂H₁₀N₂ and C₄H₂O₄ groups, lies 2 meV per atom above the crystal, which counts as a tie, and its volume is about 3% smaller.", "The relaxed crystal is itself among the listed phases, and the Materials Project or the COD lists a sample in its space group.", "No moments survive from a start with parallel spins.", "The band gap is indirect, from the zone-boundary point k = (0.5, 0, 0) to the zone-boundary point k = (0, 0, 0.5). The least direct gap lies at the zone-boundary point k = (0, 0, 0.5). Here k is in the reciprocal axes of the conventional cell."]}, "run_times": {"relaxation_and_ground_state": ["The learned potential PET-MAD, first guess at the structure, which DFT may not use (48 atoms): 27 s on 4 vCPUs (AMD EPYC).", "r²SCAN+rVV10 single point, 2 runs (48 atoms, 24 k-points, spin-polarised): 20 to 21 s each on 16 vCPUs (Intel Xeon).", "r²SCAN+rVV10 relaxation, 4 runs (48 atoms): from 12 s (16 k-points, 6 steps) to 40 s (24 k-points, 13 steps) on 16 vCPUs, summing to 1.8 min.", "r²SCAN+rVV10 single point with band energies, 3 runs (48 atoms, 24 k-points): from 10 s (bands at 10 k-points) to 51 s (bands at 79 k-points) on 16 vCPUs (Intel Xeon), summing to 80 s.", "Together these used 63 vCPU-minutes."]}}